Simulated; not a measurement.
{"formula": "HfMo2O8", "space_group": "P-31c", "property": "point defect", "of": {"defect": "Hf on Mo's site"}, "method": {"name": "r²SCAN+rVV10 supercell at one k-point, searched from several starting structures in PBEsol, corrected for its size, and set against HSE06's band edges", "program": "VASP 6.6.1, with our DFT code for the band edges and the permittivity, and pydefect 0.10.1 for the correction", "known_error": "This sort of defect wasn't checked systematically, but donors' levels deeper than 0.1 eV were 0.4 eV from measured ones on average, and anion vacancies' 0.6 eV; formation energies were 0.5 eV off for Schottky and Frenkel pairs, nearly all in halides, and a like calculation of neutral oxygen vacancies was 0.8 eV off."}, "notes": ["Charges from +2 to −3 were calculated, in a supercell of 66 atoms whose images lie 10.1 Å apart. There, at one mean-value k-point, away from Γ, VASP relaxed 21 defect structures with PBEsol, and then, with r²SCAN+rVV10, the best at each charge that the defect held. A relaxation stops, often at its first step in the second functional, once it is predicted to gain under 4 meV more in the first or 8 meV in the second, and that gain is counted. One that runs out of steps may have up to 50 meV left. The size correction (after Kumagai and Oba) uses a static permittivity of 7.2 to 13.3 by axis.", "This Hf has no valence electron left to give once the defect's charge is −2, so at 0 and +2 the further holes are on the host's atoms. Only the nearest neighbours are listed, so longer bonds may be left out.", "The remaining notes are on the crystal's structure and ground state.", "A real form can lie above another if it is made at high pressure or temperature. DFT can also misrank two forms, as r²SCAN puts rutile above anatase, and hcp Co above bcc.", "In a wide-gap oxide of Ti, V, Nb, Ta, Mo or W, the gap in r²SCAN+rVV10 is typically 0 to 15% below the measured edge of absorption, by our tests."], "caution": "Some of these results are doubtful; see the notes after them.", "values": {"stable_charges": null, "transition_levels": null}, "structure": {"cell": {"a": 10.069, "c": 11.401}, "sites": [["Hf", "2b", 0, 0, 0], ["Hf", "4f", "1/3", "2/3", 0.0296], ["Mo", "12i", 0.0166, 0.3429, 0.6529], ["O", "12i", 0.0052, 0.1693, 0.1047], ["O", "12i", 0.0514, 0.3643, 0.8001], ["O", "12i", 0.1634, 0.4966, 0.1307], ["O", "12i", 0.1618, 0.5008, 0.5721]], "relaxed_in": "r²SCAN+rVV10", "starting_structure": "a calculated one from the Materials Project"}, "ground_state": {"method": "r²SCAN+rVV10", "program": "our DFT code", "energy_above_hull_meV_per_atom": 22, "magnetic_order": "none"}, "notes_on_the_results": {"notes": ["The band edges are HSE06's, by our DFT code, 4.7 eV apart. Aligned by the mean electrostatic potential, HSE06's valence-band top lies 0.67 eV below r²SCAN+rVV10's, and its conduction-band bottom 0.38 eV above r²SCAN+rVV10's, whose gap is 3.62 eV with the supercell's settings. These values leave out spin–orbit coupling, which narrows the ground state's gap by 0.07 eV. Unless it is said below, a deep level stays put while those edges move, so its depth changes by that edge's shift.", "The defect's levels aren't settled, since at a charge of +2 the whole cell rearranged. Started from the same rearrangement, the perfect supercell gains nothing that matters in PBEsol, so the rearrangement is the defect's own, and reaches too far for this cell.", "The study goes on without counting those runs of the defect, so none of the numbers below is settled. As the Fermi level rises through the gap, the defect's charge goes from +2 to +1, then 0, then −2, then −3. (+2/+1) lies 0.36 eV above the valence-band top and 4.30 eV below the conduction-band bottom. (+1/0) lies 1.93 eV above the valence-band top and 2.74 eV below the conduction-band bottom. (0/−2) lies 2.02 eV above the valence-band top and 2.64 eV below the conduction-band bottom. It takes more than one electron at once (negative U), and there the charge −1 lies 0.18 eV higher. (−2/−3) lies 4.41 eV above the valence-band top and 0.26 eV below the conduction-band bottom.", "At a charge of −2, it has 4 O at 1.92 to 1.97 Å, where Mo had 4 O at 1.71 to 1.79 Å. At a charge of −3, with one unpaired electron and 64% of the atoms' spin on one Mo, it has 4 O at 1.92 to 1.96 Å, where Mo had 4 O at 1.71 to 1.79 Å. At a charge of 0, it has 5 O at 1.87 to 2.09 Å, where Mo had 4 O at 1.71 to 1.79 Å, and lies 0.4 Å off the site, and one O atom has moved 1.4 Å off its site, and two O have formed a bond of 1.50 Å. At a charge of +1, with one unpaired electron and 86% of the atoms' spin on two O, it has 5 O at 1.85 to 2.18 Å, where Mo had 4 O at 1.71 to 1.79 Å, and lies 0.5 Å off the site, and one O atom has moved 1.7 Å off its site, and two O have formed a bond of 1.37 Å. At a charge of +2, it has 4 O at 1.85 to 2.19 Å, where Mo had 4 O at 1.71 to 1.79 Å (of which 1 O is now 2.43 Å away), and lies 0.4 Å off the site, and one O atom has moved 2.0 Å off its site, and two O have formed a bond of 1.32 Å.", "Formation energy, not settled: 3.86 eV with the Fermi level in mid-gap (2.20 eV at the valence-band top and −1.06 eV at the conduction-band bottom), under the conditions of growth that favour the defect most, with chemical potentials, counted from the elements at 0 K, of −9.39 eV for Hf and −5.08 eV for Mo, in equilibrium with O₂ gas at 1000 K and 1 bar, solid HfO₂ from the Materials Project and solid MoO₃. Under the conditions that favour it least, it costs 0.56 eV more. Where the energy is below zero, the defect would form until it had moved the Fermi level. These energies put the crystal 19 meV per atom above its competing phases of other formulas, which is within the functional's error, so it is taken as level with them, which narrows the chemical potentials' range or fixes them.", "At a charge of 0 the defect can capture an electron from the conduction-band bottom, which frees 2.46 eV. Its luminescence isn't settled, since with the atoms held the charge of −1 didn't stay on the defect, so these numbers are only for information. The atoms then rearrange, by 12.5 amu^½ Å in mass-weighted distance, and give 2.44 eV to phonons, so the emission peaks at 0.02 eV. Of that relaxation, 0.10 eV is the correction for the cell's size, mostly for the ions' polarisation beyond it. The motion and its forces are only those within the cell. An atom moves by 1.5 Å or more, so that distance is too long if a like site lies nearer. By the forces that set off that motion, the phonons' mean energy is 19 meV, and so the Huang–Rhys factor is 132. That makes the band 0.50 eV wide at half its height in the cold, and 0.85 eV at 300 K. The two states' parabolas cross 0.00 eV up, which is the classical barrier to capture without light. Any error in HSE06's gap passes into these energies. This capture is at the level (0/−1), 2.20 eV above the valence-band top and 2.46 eV below the conduction-band bottom. That isn't among the levels above, since the state at a charge of −1 misses being stable by 0.18 eV where it comes nearest. In that state, with one unpaired electron and 75% of the atoms' spin on one O, it has 4 O at 1.89 to 2.10 Å, where Mo had 4 O at 1.71 to 1.79 Å, and one O atom has moved 0.7 Å away from the defect's site.", "At a charge of +2 at least one starting structure didn't settle, or rearranged the whole cell, and is left out. Where Hf has a partly filled d or f shell, its levels are less sure, since r²SCAN misplaces such a shell. That near the conduction-band bottom, and at so high a charge, (−2/−3) may not lie in the gap at all, given the error of the correction for the cell's size.", "These further numbers aren't settled. Another state at a charge of +2 isn't counted, since the whole cell rearranged. If it is counted, then by r²SCAN+rVV10's own states, at +2, +1, 0, −1, −2 and −3, (+2/+1) lies 0.83 eV above the valence-band top.", "The remaining notes are on the crystal's structure and ground state.", "The crystal lies 22 meV per atom above another structure of this formula, one from the Materials Project in space group C2/c."]}, "run_times": {"this_property": ["Our DFT code, r²SCAN single point (66 atoms, 12 k-points): 25 s on 4 vCPUs (AMD EPYC).", "Our DFT code, r²SCAN single point (66 atoms, 4×4×4 k-mesh): 26 s on 16 vCPUs (AMD EPYC).", "Our DFT code, r²SCAN single point with band energies, 3 runs (66 atoms): from 20 s (12 k-points, bands at 10 k-points) to 33 s (12 k-points, bands at 13 k-points) on 16 vCPUs (AMD EPYC), summing to 75 s.", "Our DFT code, HSE06 single point with band energies (66 atoms, 2×2×2 k-mesh, bands at 1 k-point): 5.0 min on 32 vCPUs (AMD EPYC).", "Our DFT code, r²SCAN DFPT Γ-point phonons, permittivity and Born charges with their ground state (66 atoms, 12 k-points, further k-points of its own for the field's response): 7.9 min on 16 vCPUs (AMD EPYC).", "pydefect, finite-size charge corrections, 24 runs: 2 to 4 s each on 4 vCPUs, summing to 66 s.", "Its runs, timed or not, include those on the perfect crystal, and any on an element, but not those behind its hull of competing phases."]}}